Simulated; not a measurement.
{"formula": "C8H7EuO9S", "space_group": "P-1", "property": "Mössbauer parameters", "of": {"nucleus": "151Eu"}, "method": {"name": "r²SCAN+rVV10", "program": "dft", "known_error": "In our tests its isomer shifts missed 26 measured ones by 1.3 mm/s on average, of a range of 14."}, "notes": ["The parameters are for atoms at rest. Velocities are for the γ ray of 21.54 keV. The coupling is eQVzz, for the ground level's tabulated quadrupole moment Q of +903 mb (Stone, IAEA, INDC(NDS)-0833, 2021).", "The isomer shift is against EuF₃, from the density at the nucleus by a straight line that is fitted to the measured shifts of 26 sites. It spreads the shifts of Eu(II) about half as widely again as they are measured. For Eu(III) it has held only in oxides and a fluoride. Beside Cl and Br, r²SCAN left that ion partly divalent, and its shift 4 mm/s too low. We haven't compared this nucleus's calculated couplings with measured ones.", "Spin–orbit coupling is left out, which can move the gradients at and beside Eu. In our tests it moved some heavy elements' by next to nothing, and Bi's in Bi₂Se₃ by over half.", "The gradients are those of the magnetic state, whose order, uneven filling of the orbitals or slight distortion can give a site a gradient or an asymmetry that the structure's symmetry forbids.", "The remaining notes are on the crystal's structure and ground state.", "r²SCAN puts Eu's filled 4f levels too high, which narrows the gap of a compound of divalent Eu or closes it, and its volume can be 5% too small. It also binds trivalent Eu too weakly, by about 0.6 eV for each Eu atom beyond its usual error, in our test against measurement.", "Beside the open 4f shell of trivalent Ce, Eu or Yb, the gap in r²SCAN+rVV10 usually opens at the 4f levels, and was 4 to 8 times too narrow in our tests on five oxides.", "r²SCAN+rVV10 can choose the wrong magnetic order, or give one to a crystal that really has none."], "caution": "The crystal's structure or ground state is in some doubt; see the notes after the results.", "values": {"sites": {"Eu": {"isomer_shift_mm_per_s": 0.7, "quadrupole_coupling_mm_per_s": null}}}, "structure": {"cell": {"a": 6.029, "b": 9.377, "c": 10.549, "alpha": 98.93, "beta": 95.7, "gamma": 108.76}, "sites": [["Eu", "2i", 0.1623, 0.1683, 0.3947], ["H", "2i", -0.0136, 0.65, 0.3904], ["H", "2i", 0.1265, 0.4736, 0.3867], ["H", "2i", 0.1658, 0.8646, 0.9778], ["H", "2i", 0.195, 0.8101, 0.4268], ["H", "2i", 0.2043, 0.3227, 0.8548], ["H", "2i", 0.3481, 0.3778, 0.0911], ["H", "2i", 0.3971, 0.521, 0.4053], ["C", "2i", 0.2846, 0.9489, 0.2342], ["C", "2i", 0.3018, 0.8218, 0.0137], ["C", "2i", 0.3414, 0.2812, 0.8916], ["C", "2i", 0.3476, 0.1726, 0.6629], ["C", "2i", 0.3857, 0.8553, 0.1466], ["C", "2i", 0.3959, 0.7366, 0.9298], ["C", "2i", 0.4234, 0.3136, 0.0241], ["C", "2i", 0.4367, 0.1974, 0.8053], ["O", "2i", 0.0717, 0.7369, 0.4607], ["O", "2i", 0.1233, 0.5268, 0.7355], ["O", "2i", 0.148, 0.7928, 0.745], ["O", "2i", 0.1422, 0.0076, 0.1873], ["O", "2i", 0.1747, 0.0548, 0.6059], ["O", "2i", 0.2569, 0.4454, 0.4235], ["O", "2i", 0.3465, 0.9709, 0.3568], ["O", "2i", 0.4371, 0.278, 0.6033], ["O", "2i", 0.4804, 0.7112, 0.6925], ["S", "2i", 0.2787, 0.6881, 0.7624]], "relaxed_in": "r²SCAN+rVV10", "starting_structure": "a measured one from the Crystallography Open Database"}, "ground_state": {"method": "r²SCAN+rVV10", "program": "dft", "energy_above_hull_meV_per_atom": 137, "magnetic_order": "ferromagnetic", "kind_of_order_is_decided_in_this_method": false}, "notes_on_the_results": {"notes": ["At Eu the calculation gives a quadrupole coupling eQVzz of +14.33 mm/s, from Vzz = +11.4 towards a neighbouring O and η = 0.47, with Vzz in 10²¹ V/m².", "No quadrupole coupling is given as a value, since the f shell isn't half full, and this calculation can't be relied on for which of its orbitals are filled.", "No hyperfine field is given, since in our tests at Eu and Gd its contact part was 3 to 8 times the whole measured field.", "The remaining notes are on the crystal's structure and ground state.", "Its Eu has a moment of about 6 μB, which marks it as trivalent, or nearly so. The real trivalent ion has no moment in its ground state, since its orbital moment, which is left out here, cancels its spin. r²SCAN+rVV10 also puts its one empty majority-spin 4f level at or just above the Fermi level, which closes any real gap or makes it far too narrow.", "The magnetic order is undecided, since the lowest states are too close to rank with confidence.", "The gap depends on the order: in r²SCAN+rVV10 and on the same k-points, another state, with opposed spins and no net moment, has a gap that is 0.06 eV wider."]}, "run_times": {"this_property": ["r²SCAN+rVV10 single point with electric field gradients (52 atoms, 72 k-points, spin-polarised): 2.2 min on 16 vCPUs (AMD EPYC)."]}}